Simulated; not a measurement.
{"material": "amorphous C₆₅Si₁₇N₁₁H₇ at 2.891 g/cm³", "nominal_atomic_percent": {"C": 65.0, "H": 7.0, "N": 11.0, "Si": 17.0}, "how_its_cells_were_made": "Learned potentials (NEPs) cooled 6 melts of about 104 atoms (starting temperature 4000 K) at 8.8 to 35 K/ps, at the stated density. Of several coolings of each, the amorphous one of lowest energy was annealed by the learned potential PET-MAD. The amorphous ones were 6 from NEP89. VASP, in r²SCAN+rVV10 without spin, then relaxed each glass's atoms at 0 K. Springs hindered gas molecules from forming while it was hot. The density is an input. So fast a quench leaves far more dangling bonds than a real film has, and the composition may really crystallise or unmix.", "caution": "Some of these results are doubtful; see the notes after them.", "cells": 6, "density": {"method": "It's an input.", "g_per_cm3": 2.89}, "pressure": {"method": "The static pressure at that density, in r²SCAN+rVV10 by our DFT code.", "known_error": "It was within 1.5 GPa of VASP's in 19 films. It depends on the quench, and isn't a prediction of a deposited film's stress.", "gpa": 7.5}, "thermal_conductivity": {"method": "Calculated by the harmonic theory of Allen and Feldman, in r²SCAN+rVV10 without spin, by our plane-wave PAW DFT code. That relaxed each cell's atoms again at its volume, to 0.003 eV/Å, and found its force constants by perturbation theory, at 500 eV and the k-point (¼, ¼, ¼). They were interpolated to 4×4×4 wavevectors, with the long-ranged forces of the Born charges. Those forces are left out in cells 2, 3, 4 and 6, where the filled and empty levels at that k-point, which may be a defect's, lie within 0.5 eV, and the levels there are smeared by 0.05 eV. A mode's diffusivity sums its couplings to the others by the heat flux, and we gave that sum's delta function a Gaussian's standard deviation of 2.3 to 2.5 meV, which is four spacings of the lower half of the modes. The modes have Bose–Einstein statistics, and the structure is frozen at every temperature. Anharmonicity, the long free paths of sound waves, any electrons' heat and a film's interfaces are left out.", "known_error": "It failed its check, and can read far too low. For 17 films of silicon nitride, silicon and carbon at room temperature, it gave a median 0.7 of the measured value, and 0.4 to 1.0 for eight in ten. It told them apart no better than one constant does. Hydrogenated silicon came out at a third of the measured value, and a bulk diamond-like carbon at under a tenth. Three carbon films read 0.8 to 1.5 at room temperature, and 0.4 to 0.9 at 100 K.", "numerical_tests": "In tests on ten networks' cells, more k-points moved the value at 300 K by 1% or less, and the Born charges' forces by up to 3%. Twice the atoms raised silicon's by 11%. VASP's force constants, with our own sum, agreed within about 1% in one cell.", "cautions": ["Some of these results are doubtful; see the notes after them."], "at_300_k_w_per_m_k": 1.48, "its_standard_error_over_the_cells": 0.03, "by_cell_at_300_k_w_per_m_k": {"1": 1.54, "2": 1.43, "3": 1.54, "4": 1.38, "5": 1.52, "6": 1.48}, "thermal_diffusivity_at_300_k_mm2_per_s": 0.708, "by_temperature_w_per_m_k": {"100 K": 0.449, "150 K": 0.779, "200 K": 1.07, "250 K": 1.3, "300 K": 1.48, "400 K": 1.74, "500 K": 1.9, "600 K": 2.01}, "notes_on_the_results": {"cautions": ["In cell 1, halving or doubling the Gaussian changes the value at 300 K by 11%.", "In every cell, halving or doubling the Gaussian changes the value at 100 K by 21 to 32%."]}}, "minimum_thermal_conductivity": {"method": "Cahill and Pohl's formula, for comparison, with the speeds of sound from Voigt's averages of VASP's r²SCAN+rVV10 elastic constants. For those a learned potential proposed how the ions follow a strain.", "known_error": "For 17 films, the value at 300 K was a median 0.75 of the measured one, and 0.55 to 1.5 for eight in ten. It told them apart no better than one constant does.", "longitudinal_and_transverse_speeds_km_per_s": [12.0, 7.03], "at_300_k_w_per_m_k": 1.8, "at_high_temperature_w_per_m_k": 3.6}, "thermodynamics": {"method": "Our harmonic sums over the same r²SCAN+rVV10 modes of our DFT code, at constant volume.", "known_error": "They weren't checked against measurements. They leave out anharmonicity, expansion, the glass transition and the configurational entropy.", "heat_capacity_j_per_g_k": {"100 K": 0.124, "150 K": 0.271, "200 K": 0.428, "250 K": 0.582, "300 K": 0.725, "400 K": 0.963, "500 K": 1.14, "600 K": 1.27}, "vibrational_entropy_at_300_k_j_per_k_and_mole_of_atoms": 6.48, "zero_point_energy_mev_per_atom": 155.0}, "vibrations": {"method": "Our sums over the same harmonic r²SCAN+rVV10 modes and Allen–Feldman diffusivities of our DFT code, with the cells pooled. A participation ratio is 1 where all atoms share a mode's energy equally.", "known_error": "They weren't checked against measurements. In four cells of various glasses, VASP's wavenumbers agreed within about 5 cm⁻¹ (root mean square). So small a cell describes the lowest band poorly, and overstates a localised mode's participation ratio.", "columns": ["per cent of the modes", "their mean diffusivity in mm²/s", "per cent of the conductivity at 300 K", "their mean participation ratio at Γ", "per cent of the infrared intensity at Γ, by the Born charges of cells 1 and 5"], "by_wavenumber_per_cm": {"0 to 200": [3.3, 1.932, 20.8, 0.3, 0.6], "200 to 400": [15.6, 0.865, 38.8, 0.37, 6.2], "400 to 600": [16.9, 0.648, 24.0, 0.42, 14.7], "600 to 800": [17.3, 0.44, 11.3, 0.41, 16.5], "800 to 1000": [16.1, 0.257, 3.7, 0.25, 35.3], "1000 to 1200": [13.1, 0.164, 1.1, 0.2, 11.1], "1200 to 1400": [9.0, 0.081, 0.2, 0.13, 6.4], "1400 to 1600": [5.3, 0.033, 0.0, 0.07, 7.2], "1600 to 1800": [1.2, 0.011, 0.0, 0.04, 1.2], "2600 to 2800": [0.1, 0.0, 0.0, 0.01, 0.0], "2800 to 3000": [0.3, 0.0, 0.0, 0.01, 0.0], "3000 to 3200": [1.4, 0.0, 0.0, 0.01, 0.3], "3200 to 3400": [0.5, 0.0, 0.0, 0.01, 0.4]}}, "notes_on_the_results": {"caution": ["Some or all of this glass's cells have partly unmixed, into domains about as wide as a cell. So the values can depend on the cell's size, and needn't be a uniform glass's."]}, "run_times": ["r²SCAN+rVV10 relaxation, perturbation theory with a field and Allen–Feldman sums in our DFT code, 2 runs (103 to 108 atoms): 445 to 546 s each on 16 vCPUs (AMD EPYC).", "r²SCAN+rVV10 relaxation, perturbation theory and Allen–Feldman sums in our DFT code, 4 runs (101 to 108 atoms): 323 to 430 s each on 16 vCPUs (AMD EPYC)."]}